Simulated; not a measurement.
{"material": "La₀.₅Bi₀.₅Al₀.₇₅Sc₀.₂₅O₃/LaAlO₃ on La₀.₅Bi₀.₅Al₀.₇₅Sc₀.₂₅O₃(001)", "family": "junctions of perovskite oxides", "design": {"substrate": "La0.5Bi0.5Al0.75Sc0.25O3", "face": "001", "first": "La0.5Bi0.5Al0.75Sc0.25O3", "second": "LaAlO3"}, "junction": "La₀.₅Bi₀.₅Al₀.₇₅Sc₀.₂₅O₃/LaAlO₃ on La₀.₅Bi₀.₅Al₀.₇₅Sc₀.₂₅O₃(001)", "structure": "perovskite", "substrate": "La₀.₅Bi₀.₅Al₀.₇₅Sc₀.₂₅O₃", "face": "(001)", "method": {"program": "dft", "version": "0.2.0 for most permittivities and relaxations of superlattices", "settings": "PAW at 520 eV. Each layer is relaxed in r²SCAN as a strained bulk crystal. Its band edges are those of a dielectric-dependent hybrid, which is PBE0 with its share of exact exchange set once to the inverse of the layer's electronic permittivity in r²SCAN. r²SCAN adds the shifts from a finer k-mesh and from spin–orbit coupling. The potentials at the atoms of an r²SCAN superlattice line up the two layers, whose middles are held while the interfaces relax, and the barriers are the mean of its two interfaces'."}, "check_against_measurements": {"summary": "The barrier for holes was compared with five measured junctions (Schafranek et al., 2011; Treske et al., 2015; Baniecki et al., 2017; Kim et al., 2019; Hoffmann et al., 2026), which are too few for a verdict. Two of the five are photoemission values that their authors think 0.3 and 0.4 eV too small, and two more junctions were left out since laboratories disagree. Its mean error was 0.58 eV in a value, more than the measured values' mean size of 0.34 eV, and 0.43 eV in a change between two junctions, which beats predicting no change (0.73 eV) only through one of the five. Two barriers calculated as 1.1 eV were measured as 0.16 and 0.30 eV, and one calculated as −0.54 eV as 0.15 eV. HSE06, which hadn't been chosen beforehand, did better on the same five, with 0.37 eV in a value and 0.16 eV in a change. The barrier for electrons did worse than predicting no change, with a mean error of 1.2 eV on six junctions, whose values were derived from valence offsets and gaps, or from tunnelling fits that their authors call underestimates (Kim et al., 2017 and 2019; Cho et al., 2021). Alloys and the gaps are unchecked.", "properties": {"barrier for holes": {"bar": "missed, with too few cases, an error in a change of 0.43 eV, against a bar of 0.35 and 0.73 for predicting no change, and an error in a value of 0.58 eV, against a bar of 0.17", "least_change_taken_as_resolved": "0.75 eV"}}, "failed": {"barrier for electrons": "an error in a change of 0.83 eV, against a bar of 0.13 and 0.27 for predicting no change"}}, "warnings": "An alloy is one small ordered cell, the interfaces are undoped, and the atoms don't vibrate. Whether a layer could be grown, or would relax its strain, separate or take another structure, is untested. Each bulk layer keeps a centre of inversion, so a ferroelectric is calculated unpolarised. The superlattice's free planes can polarise. In five junctions with a titanate, barring their moves in the plane changed the r²SCAN line-up by up to 0.05 eV. Relaxed in the DFT code's r²SCAN, eleven alloys' lattice constants lay from 0.1% below to 0.8% above the interpolated ones, so an alloy's strains can be out by that much. Two B cations in equal amounts are in rock-salt order, whose gap may be far from a random alloy's. The layers share an AO plane at one interface and a BO₂ plane at the other, and the barriers are the mean of the two. Those planes leave no charge even where the cations' valences differ, so any electron gas is left out.", "definitions": "The barrier for electrons is the second layer's conduction edge less the first's, and that for holes is the first's valence edge less the second's. Of the four methods, the last is the result, and the only one that the check against measurements speaks of. The substrate only sets the lattice in the plane. Strain is positive under tension, against a lattice that in an alloy is interpolated linearly between calculated ones.", "barriers_from_the_first_layer_into_the_second_eV": {"r²SCAN": {"electrons": 0.518, "holes": -0.109}, "HSE06": {"electrons": 0.494, "holes": 0.132}, "dielectric-dependent hybrid": {"electrons": 0.599, "holes": 0.297}, "that hybrid with spin–orbit coupling": {"electrons": 1.254, "holes": 0.293}}, "calculated_alignment": "straddling (type I)", "layers": [{"material": "La₀.₅Bi₀.₅Al₀.₇₅Sc₀.₂₅O₃", "is_an_ordered_model_of_an_alloy": true, "strains_along_the_cell_vectors_in_the_plane_percent": [0.0, 0.0], "principal_strains_in_the_plane_percent": [0.0, 0.0], "strain_along_the_growth_percent": 0.47, "mean_bonds_A": {"Al–O": 1.922, "Sc–O": 2.063}, "mean_B_O_B_angles_degrees": {"in the plane": 159.9, "across the plane": 163.2}, "electronic_permittivity_r2scan": 5.19, "share_of_exact_exchange": 0.193, "orbitals_of_the_edges_r2scan": {"valence": {"O 2s": 0.008, "O 2p": 0.78, "Al 3p": 0.016, "Bi 6s": 0.178, "Bi 6p": 0.011}, "conduction": {"O 2s": 0.072, "O 2p": 0.092, "Al 3p": 0.005, "La 5d": 0.047, "La 4f": 0.084, "Bi 6p": 0.693}}, "gap_eV": {"r²SCAN": 3.626, "HSE06": 4.308, "dielectric-dependent hybrid": 4.589, "that hybrid with spin–orbit coupling": 3.94}, "structure_before_relaxing_A": {"symbols": ["O", "O", "O", "O", "O", "O", "O", "O", "O", "O", "O", "O", "Al", "Al", "Al", "Sc", "La", "Bi", "La", "Bi"], "cell": [[5.446, 0.0, 0.0], [0.0, 5.446, 0.0], [0.0, 0.0, 7.702]], "positions": [[1.22535, 1.49765, -0.192545], [3.94835, 1.22535, 0.192545], [1.49765, 4.22065, -0.192545], [4.22065, 3.94835, 0.192545], [0.272307, 0.0, 1.9255], [2.450693, 2.723, 1.9255], [1.22535, 1.49765, 4.043545], [3.94835, 1.22535, 3.658455], [1.49765, 4.22065, 4.043545], [4.22065, 3.94835, 3.658455], [-0.272307, 0.0, 5.7765], [2.995307, 2.723, 5.7765], [0.0, 0.0, 0.0], [2.723, 2.723, 0.0], [0.0, 0.0, 3.851], [2.723, 2.723, 3.851], [2.723, 0.0, 1.9255], [0.0, 2.723, 1.9255], [2.723, 0.0, 5.7765], [0.0, 2.723, 5.7765]]}, "structure_after_relaxing_A": {"symbols": ["O", "O", "O", "O", "O", "O", "O", "O", "O", "O", "O", "O", "Al", "Al", "Al", "Sc", "La", "Bi", "La", "Bi"], "cell": [[5.446, 0.0, 0.0], [0.0, 5.446, 0.0], [0.020587, 0.058883, 7.738348]], "positions": [[1.528171, 1.260605, 7.548409], [4.227409, 1.49147, 0.064273], [1.239179, 4.013413, 7.674075], [3.938416, 4.244278, 0.189939], [0.191087, 0.228552, 1.915845], [2.465855, 2.615891, 1.833665], [1.016379, 1.613133, 4.057381], [3.859283, 1.027103, 3.809314], [1.607304, 4.47778, 3.929034], [4.450208, 3.89175, 3.680967], [5.275501, -0.169669, 5.822503], [3.000733, 2.888992, 5.904682], [-0.0, -0.0, -0.0], [2.723, 2.723, 0.0], [0.010294, 0.029442, 3.869174], [2.733294, 2.752442, 3.869174], [2.748071, -0.012184, 1.892996], [0.120374, 2.537183, 1.886715], [2.718516, 0.071067, 5.845352], [-0.099786, 2.967701, 5.851633]]}}, {"material": "LaAlO₃", "is_an_ordered_model_of_an_alloy": false, "strains_along_the_cell_vectors_in_the_plane_percent": [1.55, 1.55], "principal_strains_in_the_plane_percent": [1.55, 1.55], "strain_along_the_growth_percent": -1.27, "mean_bonds_A": {"Al–O": 1.916}, "mean_B_O_B_angles_degrees": {"in the plane": 170.6, "across the plane": 166.2}, "electronic_permittivity_r2scan": 4.39, "share_of_exact_exchange": 0.228, "orbitals_of_the_edges_r2scan": {"valence": {"O 2p": 0.943, "La 5p": 0.005, "La 5d": 0.047}, "conduction": {"O 2s": 0.056, "O 2p": 0.025, "La 5d": 0.885, "La 4f": 0.032}}, "gap_eV": {"r²SCAN": 4.034, "HSE06": 4.933, "dielectric-dependent hybrid": 5.485, "that hybrid with spin–orbit coupling": 5.487}, "structure_before_relaxing_A": {"symbols": ["O", "O", "O", "O", "O", "O", "O", "O", "O", "O", "O", "O", "Al", "Al", "Al", "Al", "La", "La", "La", "La"], "cell": [[5.446, 0.0, 0.0], [0.0, 5.446, 0.0], [0.0, 0.0, 7.514437]], "positions": [[1.22535, 1.49765, -0.187871], [3.94835, 1.22535, 0.187871], [1.49765, 4.22065, -0.187871], [4.22065, 3.94835, 0.187871], [0.272285, 0.0, 1.878609], [2.450715, 2.723, 1.878609], [1.22535, 1.49765, 3.94509], [3.94835, 1.22535, 3.569347], [1.49765, 4.22065, 3.94509], [4.22065, 3.94835, 3.569347], [-0.272285, 0.0, 5.635827], [2.995285, 2.723, 5.635827], [0.0, 0.0, 0.0], [2.723, 2.723, 0.0], [0.0, 0.0, 3.757218], [2.723, 2.723, 3.757218], [2.723, 0.0, 1.878609], [0.0, 2.723, 1.878609], [2.723, 0.0, 5.635827], [0.0, 2.723, 5.635827]]}, "structure_after_relaxing_A": {"symbols": ["O", "O", "O", "O", "O", "O", "O", "O", "O", "O", "O", "O", "Al", "Al", "Al", "Al", "La", "La", "La", "La"], "cell": [[5.446, 0.0, 0.0], [0.0, 5.446, 0.0], [0.0, 0.0, 7.487369]], "positions": [[1.36136, 1.361649, 7.329826], [4.08436, 1.361351, 0.157544], [1.36164, 4.084649, 7.329826], [4.08464, 4.084351, 0.157544], [0.225804, 2.4e-05, 1.871842], [2.497196, 2.723024, 1.871842], [1.36136, 1.361649, 3.901228], [4.08436, 1.361351, 3.586141], [1.36164, 4.084649, 3.901228], [4.08464, 4.084351, 3.586141], [5.220196, -2.4e-05, 5.615527], [2.948804, 2.722976, 5.615527], [0.0, 0.0, 0.0], [2.723, 2.723, 0.0], [-0.0, 0.0, 3.743685], [2.723, 2.723, 3.743685], [2.722638, -6.8e-05, 1.871842], [0.000362, 2.722932, 1.871842], [2.723362, 6.8e-05, 5.615527], [-0.000362, 2.723068, 5.615527]]}}], "superlattice": {"thicknesses_A": {"La₀.₅Bi₀.₅Al₀.₇₅Sc₀.₂₅O₃": 21.3, "LaAlO₃": 24.3}, "atoms_held": [1, 3, 6, 8, 11, 14, 17, 20, 23, 26, 29, 31, 34, 36, 39, 42, 45, 48, 51, 53, 56, 59, 63, 66, 70, 73, 76, 79, 82, 85, 89, 92, 95, 98, 102, 105, 108, 111, 115, 118], "structure_before_relaxing_A": {"symbols": ["O", "O", "O", "O", "O", "O", "O", "O", "O", "O", "O", "O", "O", "O", "O", "O", "O", "O", "O", "O", "O", "O", "O", "O", "O", "O", "O", "O", "O", "O", "O", "O", "O", "Al", "Al", "Al", "Al", "Al", "Al", "Al", "Al", "Sc", "Sc", "Sc", "La", "La", "La", "Bi", "Bi", "Bi", "La", "La", "Bi", "Bi", "Bi", "O", "O", "O", "O", "O", "O", "O", "O", "O", "O", "O", "O", "O", "O", "O", "O", "O", "O", "O", "O", "O", "O", "O", "O", "O", "O", "O", "O", "O", "O", "O", "O", "O", "O", "O", "O", "O", "O", "O", "Al", "Al", "Al", "Al", "Al", "Al", "Al", "Al", "Al", "Al", "Al", "Al", "Al", "La", "La", "La", "La", "La", "La", "La", "La", "La", "La", "La", "La", "La"], "cell": [[5.446, 0.0, 0.0], [0.0, 5.446, 0.0], [0.056614, 0.161928, 45.614406]], "positions": [[1.564198, 1.36365, 45.424467], [1.528171, 1.260605, 7.548409], [1.548758, 1.319488, 15.286757], [4.247996, 1.550353, 7.802621], [4.268583, 1.609236, 15.540969], [1.275206, 4.116458, 45.550133], [1.239179, 4.013413, 7.674075], [1.259766, 4.072296, 15.412423], [3.959003, 4.303161, 7.928287], [3.97959, 4.362044, 15.666635], [0.191087, 0.228552, 1.915845], [0.211674, 0.287435, 9.654193], [0.232261, 0.346318, 17.392541], [2.465855, 2.615891, 1.833665], [2.486442, 2.674774, 9.572013], [2.507029, 2.733657, 17.310361], [1.016379, 1.613133, 4.057381], [1.036966, 1.672016, 11.795729], [1.057553, 1.730899, 19.534077], [3.859283, 1.027103, 3.809314], [3.87987, 1.085986, 11.547662], [3.900457, 1.144869, 19.28601], [1.607304, 4.47778, 3.929034], [1.627891, 4.536663, 11.667382], [1.648478, 4.595546, 19.40573], [4.450208, 3.89175, 3.680967], [4.470795, 3.950633, 11.419315], [4.491382, 4.009516, 19.157663], [5.275501, 5.276331, 5.822503], [5.296088, 5.335214, 13.560851], [3.000733, 2.888992, 5.904682], [3.02132, 2.947875, 13.64303], [3.041907, 3.006758, 21.381378], [-0.0, -0.0, 0.0], [0.020587, 0.058883, 7.738348], [0.041174, 0.117766, 15.476696], [2.743587, 2.781883, 7.738348], [2.764174, 2.840766, 15.476696], [0.010294, 0.029442, 3.869174], [0.030881, 0.088325, 11.607522], [0.051468, 0.147208, 19.34587], [2.733294, 2.752442, 3.869174], [2.753881, 2.811325, 11.607522], [2.774468, 2.870208, 19.34587], [2.748071, 5.433816, 1.892996], [2.768658, 0.046699, 9.631344], [2.789245, 0.105582, 17.369692], [0.120374, 2.537183, 1.886715], [0.140961, 2.596066, 9.625063], [0.161548, 2.654949, 17.363411], [2.718516, 0.071067, 5.845352], [2.739103, 0.12995, 13.5837], [5.346214, 2.967701, 5.851633], [5.366801, 3.026584, 13.589981], [5.387388, 3.085467, 21.328329], [1.417974, 1.523577, 22.994756], [1.417974, 1.523577, 30.482125], [1.417974, 1.523577, 37.969494], [4.140974, 1.523279, 23.309843], [4.140974, 1.523279, 30.797212], [4.140974, 1.523279, 38.284581], [4.08436, 1.361351, 0.157544], [1.418254, 4.246577, 22.994756], [1.418254, 4.246577, 30.482125], [1.418254, 4.246577, 37.969494], [4.141254, 4.246279, 23.309843], [4.141254, 4.246279, 30.797212], [4.141254, 4.246279, 38.284581], [4.08464, 4.084351, 0.157544], [0.282418, 0.161952, 25.024141], [0.282418, 0.161952, 32.51151], [0.282418, 0.161952, 39.998879], [2.55381, 2.884952, 25.024141], [2.55381, 2.884952, 32.51151], [2.55381, 2.884952, 39.998879], [1.417974, 1.523577, 27.053527], [1.417974, 1.523577, 34.540896], [1.417974, 1.523577, 42.028265], [4.140974, 1.523279, 26.73844], [4.140974, 1.523279, 34.225809], [4.140974, 1.523279, 41.713178], [1.418254, 4.246577, 27.053527], [1.418254, 4.246577, 34.540896], [1.418254, 4.246577, 42.028265], [4.141254, 4.246279, 26.73844], [4.141254, 4.246279, 34.225809], [4.141254, 4.246279, 41.713178], [5.27681, 0.161904, 21.280457], [5.27681, 0.161904, 28.767826], [5.27681, 0.161904, 36.255195], [5.27681, 0.161904, 43.742564], [3.005418, 2.884904, 28.767826], [3.005418, 2.884904, 36.255195], [3.005418, 2.884904, 43.742564], [0.056614, 0.161928, 23.152299], [0.056614, 0.161928, 30.639668], [0.056614, 0.161928, 38.127037], [2.779614, 2.884928, 23.152299], [2.779614, 2.884928, 30.639668], [2.779614, 2.884928, 38.127037], [2.723, 2.723, -0.0], [0.056614, 0.161928, 26.895984], [0.056614, 0.161928, 34.383353], [0.056614, 0.161928, 41.870722], [2.779614, 2.884928, 26.895984], [2.779614, 2.884928, 34.383353], [2.779614, 2.884928, 41.870722], [2.779252, 0.16186, 25.024141], [2.779252, 0.16186, 32.51151], [2.779252, 0.16186, 39.998879], [0.056976, 2.88486, 25.024141], [0.056976, 2.88486, 32.51151], [0.056976, 2.88486, 39.998879], [2.779976, 0.161996, 21.280457], [2.779976, 0.161996, 28.767826], [2.779976, 0.161996, 36.255195], [2.779976, 0.161996, 43.742564], [0.056252, 2.884996, 28.767826], [0.056252, 2.884996, 36.255195], [0.056252, 2.884996, 43.742564]]}, "structure_after_relaxing_A": {"symbols": ["O", "O", "O", "O", "O", "O", "O", "O", "O", "O", "O", "O", "O", "O", "O", "O", "O", "O", "O", "O", "O", "O", "O", "O", "O", "O", "O", "O", "O", "O", "O", "O", "O", "Al", "Al", "Al", "Al", "Al", "Al", "Al", "Al", "Sc", "Sc", "Sc", "La", "La", "La", "Bi", "Bi", "Bi", "La", "La", "Bi", "Bi", "Bi", "O", "O", "O", "O", "O", "O", "O", "O", "O", "O", "O", "O", "O", "O", "O", "O", "O", "O", "O", "O", "O", "O", "O", "O", "O", "O", "O", "O", "O", "O", "O", "O", "O", "O", "O", "O", "O", "O", "O", "Al", "Al", "Al", "Al", "Al", "Al", "Al", "Al", "Al", "Al", "Al", "Al", "Al", "La", "La", "La", "La", "La", "La", "La", "La", "La", "La", "La", "La", "La"], "cell": [[5.446, 0.0, 0.0], [0.0, 5.446, 0.0], [0.056614, 0.161928, 45.614406]], "positions": [[1.447767, 1.49579, 45.428491], [1.528171, 1.260605, 7.548409], [1.539187, 1.324075, 15.283822], [4.247996, 1.550353, 7.802621], [4.255369, 1.595462, 15.543908], [1.390258, 4.247721, 45.475773], [1.239179, 4.013413, 7.674075], [1.261691, 4.075132, 15.392364], [3.959003, 4.303161, 7.928287], [3.982233, 4.35315, 15.659672], [0.220341, 0.191939, 1.920652], [0.211674, 0.287435, 9.654193], [0.242473, 0.328639, 17.38044], [2.433391, 2.679625, 1.8344], [2.486442, 2.674774, 9.572013], [2.494047, 2.751723, 17.299075], [1.005773, 1.61516, 4.037968], [1.036966, 1.672016, 11.795729], [1.044042, 1.739922, 19.49932], [3.865124, 1.022424, 3.768886], [3.87987, 1.085986, 11.547662], [3.891496, 1.142978, 19.227549], [1.61526, 4.477375, 3.962307], [1.627891, 4.536663, 11.667382], [1.637821, 4.593581, 19.429707], [4.45998, 3.877519, 3.693935], [4.470795, 3.950633, 11.419315], [4.495869, 4.00364, 19.156472], [5.266438, 5.283443, 5.822237], [5.296088, 5.335214, 13.560851], [3.006515, 2.8753, 5.902662], [3.02132, 2.947875, 13.64303], [3.069078, 2.931038, 21.352593], [-0.004406, -0.014512, -0.003913], [0.020587, 0.058883, 7.738348], [0.039204, 0.111581, 15.469855], [2.743587, 2.781883, 7.738348], [2.760073, 2.841376, 15.470609], [0.015864, 0.012881, 3.866271], [0.030881, 0.088325, 11.607522], [0.04325, 0.157011, 19.328195], [2.732356, 2.750554, 3.861135], [2.753881, 2.811325, 11.607522], [2.771791, 2.868555, 19.333167], [2.756175, 5.402251, 1.849302], [2.768658, 0.046699, 9.631344], [2.781338, 0.10088, 17.355134], [0.112153, 2.48629, 1.936367], [0.140961, 2.596066, 9.625063], [0.156521, 2.64366, 17.349792], [2.723936, 0.07202, 5.844085], [2.739103, 0.12995, 13.5837], [5.345602, 2.970571, 5.854569], [5.366801, 3.026584, 13.589981], [5.395336, 3.125799, 21.253917], [1.477408, 1.458588, 23.009033], [1.417974, 1.523577, 30.482125], [1.421234, 1.520147, 37.962992], [4.17545, 1.536102, 23.318643], [4.140974, 1.523279, 30.797212], [4.143493, 1.528989, 38.28166], [4.115544, 1.407636, 0.139857], [1.381324, 4.201702, 23.036811], [1.418254, 4.246577, 30.482125], [1.412823, 4.243908, 37.974278], [4.105092, 4.288017, 23.360793], [4.141254, 4.246279, 30.797212], [4.13529, 4.252165, 38.289371], [4.029304, 4.153078, 0.173739], [0.289489, 0.182363, 25.044407], [0.282418, 0.161952, 32.51151], [0.281076, 0.180124, 39.999688], [2.557858, 2.85969, 25.045697], [2.55381, 2.884952, 32.51151], [2.548852, 2.874737, 39.998565], [1.409443, 1.537321, 27.076851], [1.417974, 1.523577, 34.540896], [1.398124, 1.544188, 42.043845], [4.131843, 1.511061, 26.759379], [4.140974, 1.523279, 34.225809], [4.121624, 1.51442, 41.726156], [1.437863, 4.261903, 27.055982], [1.418254, 4.246577, 34.540896], [1.425736, 4.263729, 42.018268], [4.160735, 4.230751, 26.742386], [4.141254, 4.246279, 34.225809], [4.147503, 4.239123, 41.6979], [5.28233, -0.017095, 21.265345], [5.277769, 0.154015, 28.774039], [5.27681, 0.161904, 36.255195], [5.268113, 0.142505, 43.742039], [3.008224, 2.890884, 28.775257], [3.005418, 2.884904, 36.255195], [3.002329, 2.920664, 43.741388], [0.060826, 0.18435, 23.181836], [0.056614, 0.161928, 30.639668], [0.055444, 0.164836, 38.127257], [2.773, 2.88215, 23.199319], [2.779614, 2.884928, 30.639668], [2.777671, 2.884068, 38.126889], [2.729759, 2.733312, -0.019915], [0.060728, 0.165609, 26.909009], [0.056614, 0.161928, 34.383353], [0.051774, 0.163846, 41.871252], [2.783236, 2.884216, 26.91217], [2.779614, 2.884928, 34.383353], [2.775328, 2.890156, 41.868301], [2.781832, 0.170742, 25.058608], [2.779252, 0.16186, 32.51151], [2.776508, 0.162621, 39.995328], [0.058085, 2.889461, 25.020415], [0.056976, 2.88486, 32.51151], [0.053285, 2.88354, 40.004009], [2.752626, 0.212846, 21.335751], [2.782773, 0.164592, 28.779089], [2.779976, 0.161996, 36.255195], [2.77643, 0.159472, 43.728771], [0.057578, 2.889761, 28.770663], [0.056252, 2.884996, 36.255195], [0.05596, 2.887408, 43.767415]]}}, "run_times": ["r²SCAN relaxation of a strained layer in the DFT code, 4 runs (20 atoms): 26 to 93 s each on 16 vCPUs (AMD EPYC, Intel Xeon).", "r²SCAN bands and permittivity of a strained layer in the DFT code, 2 runs (20 atoms): 74 to 129 s each on 16 vCPUs (Intel Xeon).", "r²SCAN, HSE06, dielectric-dependent hybrid and spin–orbit levels of a strained layer in the DFT code, 2 runs (20 atoms): 78 to 179 s each on 16 vCPUs (AMD EPYC, Intel Xeon).", "r²SCAN relaxation of the superlattice (120 atoms): 216 s on 16 vCPUs (Intel Xeon)."]}